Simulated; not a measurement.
{"material": "amorphous SiO₂/largely crystalline HfO₂ with an oxide layer of 75% Pb and 25% Sm", "family": "dipole layers between amorphous silica and largely crystalline hafnia", "design": {"dopant": "Pb", "codopant": "Sm", "share": 25}, "added_cations_1e14_per_cm2": {"Pb": 5.44, "Sm": 1.81}, "method": "Learned potentials made this structure. NEP89 quenched the two films, and PET-MAD relaxed them, and then, with every mass set to 25 u, melted the middle of the stack at 5000 K, held it at 3200 K for 4.5 ps, cooled it to 1400 K in 9 ps and then to 100 K, and relaxed it. r²SCAN in our DFT code at 500 eV (PAW, Γ point, dipole correction) then relaxed it for up to 12 steps, towards 0.12 eV/Å. Atoms tagged 0 stayed where the potentials put them, and those tagged 2 moved as one body. The undoped stacks' and crystalline oxides' values were calculated beforehand in our DFT code, with the same PAW files. A threshold shift is the vacuum step of a blank, which is the same stack with a layer of HfO₂, less this stack's. The learned potential is poor for open 4f shells, so it melted Y in place of Sm, and only the DFT relaxation tells the two apart. There Sm is trivalent, with its 4f electrons held in the core, so their levels are left out of the gap.", "check_against_measurements": "This method missed its check: for six elements, differences between mean shifts were 0.32 V off, where 0.25 was allowed and predicting no change gives 0.44. That supports a large change's direction, and not its size. The other quantities are unchecked. No measured shift was compared for Pb. No measured shift was compared for Sm.", "limits": "There is no silicon channel, gate metal or fixed charge, and the layer was put at the interface by hand. The potentials have no explicit long-range electrostatics. PET-MAD's energies favour large dipoles more than r²SCAN's do, so it probably exaggerates differences between layers. The slab's free faces can set its gap. The melt's height is fixed by an assumed volume for each oxide, which the added thickness mostly repeats.", "note": "This is one small glass. Its step scatters from glass to glass by 0.6 to 1.2 V, depending on the layer, so only the mean of many is a prediction. A state's shares are as our DFT code divides it among the atoms, and another division would give other shares.", "caution": "Some of these results are doubtful; see the notes after them.", "zero_of_the_shifts": "The blank only adds HfO₂ to HfO₂, which should shift nothing, yet its vacuum step lies 0.26 ± 0.05 V from that of the stack with no layer, for an unknown cause. So the zero of these shifts is unsure by about that much, and those from the blank were mostly more negative than the measured ones.", "threshold_shift_of_all_cells_V": {"mean": -0.701, "standard_error": 0.072, "cells": 126, "mean_from_the_stack_with_no_layer": -0.436}, "r2SCAN": {"vacuum_step_hafnia_less_silica_eV": 0.404, "slab_gap_eV": 2.668, "highest_filled_state_shares": {"Si": 0.0, "O": 0.95, "Hf": 0.04, "Pb": 0.0, "Sm": 0.0}, "lowest_empty_state_shares": {"Si": 0.02, "O": 0.36, "Hf": 0.01, "Pb": 0.6, "Sm": 0.01}, "threshold_shift_V": -1.671, "largest_force_left_eV_per_angstrom": 0.076, "dopants": {"Pb": {"effective_coordination_number": 3.03, "oxygen_bond_angstrom": 2.293, "share_of_its_oxygens_on_Si": 0.44, "share_of_its_oxygens_on_Hf": 0.56}, "Sm": {"effective_coordination_number": 5.38, "oxygen_bond_angstrom": 2.308, "share_of_its_oxygens_on_Si": 0.42, "share_of_its_oxygens_on_Hf": 0.58}}, "Si_O_Si_bridges": 43, "oxygens_on_one_Si": 10, "O_O_bonds": 0}, "structure_from_the_learned_potentials": {"cell_angstrom": [10.5, 10.5, 30.0], "elements": "Si O Si O O O O O O Si O O Si O O O Si O O O Si O O O Si O O O O O Si O Si Si Si Si Si Si O O O O O Si Si O O O Si O O Si O Si Si O O Si O Si O O O O Si O O O O O Si O O O O Hf O O O O Hf O O Hf O Hf Hf O O O O O Hf O Hf O Hf O Hf Hf Hf O Hf O Hf O Hf O Hf O O Hf O O Hf O Hf O O O O O O Hf Hf Hf Hf O O O O Hf O O O O O O O O O Hf O O O O O Pb O Pb O O Pb Pb O O O Pb Pb Sm Sm", "tags": "11010110011110111000000011111010111100011100100100101001100110111001000112222112122212121111211211121212221122211211221112111221122222221111221211111111111111111", "positions_angstrom": [[9.356, 6.16, 11.222], [5.876, 0.645, 11.531], [9.562, 9.841, 6.709], [7.788, 8.96, 12.781], [8.583, 8.67, 6.101], [9.332, 3.312, 14.464], [9.372, 4.085, 18.879], [3.155, 3.699, 8.264], [9.185, 4.072, 6.004], [2.38, 6.888, 11.671], [3.794, 9.946, 10.335], [2.451, 0.414, 15.843], [7.56, 8.21, 9.947], [2.905, 9.26, 7.997], [2.67, 7.576, 10.2], [6.295, 2.974, 10.478], [2.601, 9.087, 9.599], [1.441, 1.63, 7.7], [7.373, 2.01, 6.184], [2.531, 6.176, 7.714], [7.741, 3.559, 6.635], [5.068, 5.57, 7.994], [2.299, 7.861, 5.773], [6.284, 1.317, 8.455], [2.589, 9.335, 16.272], [0.969, 2.878, 9.948], [8.839, 9.204, 10.069], [1.613, 5.552, 12.041], [8.745, 2.102, 10.039], [8.574, 0.166, 7.726], [5.12, 9.739, 11.28], [7.752, 3.458, 8.291], [3.424, 8.307, 13.37], [7.264, 2.372, 9.338], [6.021, 2.205, 11.918], [8.867, 2.314, 13.32], [7.122, 0.737, 7.199], [2.515, 6.272, 6.096], [0.587, 4.054, 7.719], [3.242, 8.5, 14.931], [7.34, 2.536, 12.796], [3.699, 5.315, 10.156], [2.121, 0.061, 5.796], [1.067, 1.28, 6.131], [9.127, 9.695, 13.349], [4.037, 5.784, 5.619], [10.129, 0.573, 5.796], [1.089, 9.607, 9.961], [3.575, 5.255, 8.548], [0.416, 9.106, 7.221], [7.916, 6.758, 10.642], [7.108, 8.424, 6.8], [10.258, 9.779, 12.163], [5.492, 5.781, 6.433], [1.964, 9.177, 6.67], [6.12, 8.691, 10.561], [4.521, 9.353, 12.756], [1.657, 3.068, 8.436], [7.347, 8.009, 8.359], [9.938, 3.122, 10.553], [10.434, 7.348, 10.837], [6.373, 9.893, 6.64], [3.851, 6.83, 12.638], [1.997, 8.257, 12.575], [10.304, 8.992, 10.76], [0.985, 2.749, 5.422], [1.237, 5.369, 5.548], [10.023, 2.73, 12.15], [6.233, 7.219, 6.167], [6.572, 4.59, 6.107], [0.334, 4.105, 6.119], [9.312, 5.926, 12.821], [9.128, 6.775, 18.836], [2.335, 8.261, 22.758], [0.572, 3.327, 24.573], [4.084, 7.147, 23.045], [5.83, 5.741, 22.559], [0.754, 9.703, 20.175], [4.1, 1.662, 20.897], [7.588, 0.52, 24.51], [5.849, 0.266, 20.421], [4.08, 3.331, 24.571], [0.579, 0.518, 24.516], [4.078, 1.896, 23.046], [4.67, 2.872, 12.471], [0.584, 7.144, 23.051], [9.344, 5.505, 20.431], [7.576, 3.33, 24.569], [5.886, 6.847, 18.907], [2.481, 6.988, 18.877], [3.694, 9.041, 17.415], [1.453, 4.59, 15.652], [9.326, 4.48, 24.146], [0.587, 1.654, 20.928], [5.801, 5.457, 20.409], [2.322, 0.484, 22.561], [9.364, 0.156, 20.429], [0.55, 6.873, 20.839], [7.489, 2.888, 19.15], [2.326, 4.479, 24.146], [2.338, 0.409, 20.497], [5.828, 3.012, 22.751], [0.587, 2.913, 19.23], [4.077, 5.771, 24.512], [0.574, 1.894, 23.044], [4.09, 8.579, 24.573], [7.579, 8.148, 19.371], [7.572, 4.373, 20.622], [5.829, 4.481, 24.14], [7.584, 8.58, 24.571], [5.835, 8.264, 22.75], [4.275, 8.137, 19.088], [0.597, 4.353, 20.69], [9.327, 5.74, 22.565], [2.288, 5.61, 20.412], [5.774, 1.616, 18.936], [9.337, 9.732, 24.142], [9.338, 8.262, 22.758], [3.68, 3.095, 16.96], [9.516, 8.791, 14.628], [7.628, 9.58, 20.834], [0.589, 8.577, 24.578], [9.362, 1.556, 19.021], [4.122, 2.913, 19.05], [2.097, 2.388, 16.018], [7.579, 1.896, 23.04], [5.837, 9.729, 24.141], [7.584, 6.875, 20.949], [4.01, 4.37, 20.52], [5.832, 0.487, 22.559], [7.575, 5.772, 24.518], [7.584, 7.147, 23.045], [4.081, 0.52, 24.514], [2.325, 3.008, 22.761], [9.333, 0.487, 22.555], [2.32, 5.736, 22.563], [3.921, 9.645, 20.382], [1.919, 2.658, 13.98], [4.118, 6.898, 20.897], [9.073, 9.408, 18.741], [0.578, 5.769, 24.523], [2.336, 9.73, 24.146], [7.545, 1.607, 20.853], [9.326, 3.014, 22.753], [7.861, 2.7, 17.124], [9.582, 4.712, 10.47], [2.172, 4.307, 18.726], [9.171, 0.831, 16.832], [8.969, 0.774, 13.777], [2.712, 1.648, 12.3], [1.195, 8.733, 16.783], [5.825, 4.112, 18.809], [9.15, 4.396, 16.611], [7.98, 7.287, 14.218], [0.396, 2.493, 17.064], [2.334, 1.663, 18.933], [5.996, 9.355, 18.935], [3.081, 5.444, 16.868], [5.332, 5.283, 11.542], [0.624, 4.497, 13.675], [0.446, 8.081, 18.71]]}, "structure_after_r2SCAN": {"cell_angstrom": [10.5, 10.5, 30.0], "elements": "Si O Si O O O O O O Si O O Si O O O Si O O O Si O O O Si O O O O O Si O Si Si Si Si Si Si O O O O O Si Si O O O Si O O Si O Si Si O O Si O Si O O O O Si O O O O O Si O O O O Hf O O O O Hf O O Hf O Hf Hf O O O O O Hf O Hf O Hf O Hf Hf Hf O Hf O Hf O Hf O Hf O O Hf O O Hf O Hf O O O O O O Hf Hf Hf Hf O O O O Hf O O O O O O O O O Hf O O O O O Pb O Pb O O Pb Pb O O O Pb Pb Sm Sm", "tags": "11010110011110111000000011111010111100011100100100101001100110111001000112222112122212121111211211121212221122211211221112111221122222221111221211111111111111111", "positions_angstrom": [[9.35, 6.166, 11.204], [5.892, 0.685, 11.505], [9.562, 9.841, 6.709], [7.766, 8.983, 12.725], [8.583, 8.67, 6.101], [9.359, 3.297, 14.472], [9.472, 4.256, 18.853], [3.155, 3.699, 8.264], [9.185, 4.072, 6.004], [2.438, 6.89, 11.633], [3.809, 10.0, 10.301], [2.618, 0.549, 15.761], [7.573, 8.228, 9.947], [2.905, 9.26, 7.997], [2.728, 7.601, 10.172], [6.312, 3.001, 10.473], [2.617, 9.117, 9.604], [1.441, 1.63, 7.7], [7.373, 2.01, 6.184], [2.531, 6.176, 7.714], [7.741, 3.559, 6.635], [5.068, 5.57, 7.994], [2.299, 7.861, 5.773], [6.284, 1.317, 8.455], [2.69, 9.473, 16.206], [0.965, 2.881, 9.936], [8.858, 9.216, 10.049], [1.636, 5.576, 11.97], [8.752, 2.097, 10.029], [8.574, 0.166, 7.726], [5.138, 9.782, 11.241], [7.752, 3.458, 8.291], [3.461, 8.333, 13.332], [7.272, 2.372, 9.343], [6.052, 2.235, 11.922], [8.906, 2.308, 13.32], [7.122, 0.737, 7.199], [2.515, 6.272, 6.096], [0.587, 4.054, 7.719], [3.312, 8.576, 14.884], [7.383, 2.555, 12.777], [3.706, 5.329, 10.153], [2.121, 0.061, 5.796], [1.067, 1.28, 6.131], [9.104, 9.677, 13.339], [4.037, 5.784, 5.619], [10.129, 0.573, 5.796], [1.098, 9.606, 9.962], [3.575, 5.255, 8.548], [0.416, 9.106, 7.221], [7.913, 6.766, 10.615], [7.108, 8.424, 6.8], [10.267, 9.722, 12.179], [5.492, 5.781, 6.433], [1.964, 9.177, 6.67], [6.13, 8.733, 10.518], [4.55, 9.37, 12.703], [1.657, 3.068, 8.436], [7.347, 8.009, 8.359], [9.943, 3.117, 10.561], [10.435, 7.337, 10.788], [6.373, 9.893, 6.64], [3.895, 6.846, 12.616], [2.035, 8.257, 12.538], [10.313, 8.979, 10.757], [0.985, 2.749, 5.422], [1.237, 5.369, 5.548], [10.048, 2.703, 12.14], [6.233, 7.219, 6.167], [6.572, 4.59, 6.107], [0.334, 4.105, 6.119], [9.283, 5.969, 12.799], [9.158, 6.919, 18.806], [2.414, 8.412, 22.747], [0.651, 3.479, 24.562], [4.163, 7.298, 23.033], [5.908, 5.892, 22.548], [0.81, 9.872, 20.151], [4.17, 1.802, 20.876], [7.667, 0.672, 24.499], [5.916, 0.407, 20.419], [4.159, 3.483, 24.56], [0.657, 0.67, 24.504], [4.156, 2.047, 23.035], [4.717, 2.921, 12.484], [0.663, 7.296, 23.04], [9.427, 5.671, 20.423], [7.654, 3.481, 24.558], [5.965, 6.995, 18.882], [2.599, 7.088, 18.833], [3.77, 9.155, 17.365], [1.652, 4.692, 15.701], [9.405, 4.631, 24.135], [0.664, 1.812, 20.912], [5.881, 5.616, 20.408], [2.401, 0.635, 22.55], [9.424, 0.316, 20.425], [0.63, 7.017, 20.806], [7.558, 3.041, 19.166], [2.404, 4.63, 24.135], [2.399, 0.551, 20.495], [5.906, 3.163, 22.74], [0.675, 3.057, 19.229], [4.155, 5.922, 24.501], [0.652, 2.045, 23.033], [4.169, 8.731, 24.562], [7.643, 8.307, 19.366], [7.662, 4.522, 20.604], [5.908, 4.632, 24.129], [7.662, 8.731, 24.56], [5.913, 8.415, 22.738], [4.352, 8.279, 19.068], [0.681, 4.502, 20.67], [9.406, 5.891, 22.554], [2.375, 5.751, 20.409], [5.866, 1.761, 18.94], [9.416, 9.884, 24.131], [9.416, 8.413, 22.746], [3.827, 3.193, 16.969], [9.433, 8.758, 14.624], [7.699, 9.724, 20.833], [0.667, 8.728, 24.567], [9.44, 1.726, 19.011], [4.203, 3.051, 19.084], [2.22, 2.517, 16.07], [7.658, 2.047, 23.029], [5.915, 9.88, 24.13], [7.657, 7.023, 20.934], [4.094, 4.516, 20.543], [5.91, 0.638, 22.548], [7.654, 5.924, 24.507], [7.662, 7.298, 23.034], [4.159, 0.672, 24.503], [2.404, 3.159, 22.75], [9.411, 0.638, 22.543], [2.399, 5.887, 22.552], [3.973, 9.791, 20.338], [1.982, 2.749, 14.022], [4.202, 7.055, 20.872], [9.102, 9.602, 18.705], [0.657, 5.92, 24.512], [2.414, 9.881, 24.135], [7.631, 1.75, 20.836], [9.405, 3.166, 22.742], [7.93, 2.867, 17.125], [9.572, 4.703, 10.473], [2.301, 4.419, 18.731], [9.232, 0.984, 16.835], [8.985, 0.762, 13.749], [2.75, 1.655, 12.419], [1.258, 8.923, 16.645], [5.889, 4.264, 18.816], [9.227, 4.52, 16.627], [7.875, 7.297, 14.174], [0.483, 2.633, 17.056], [2.403, 1.788, 18.904], [6.059, 9.508, 18.93], [3.3, 5.537, 16.903], [5.367, 5.277, 11.533], [0.653, 4.617, 13.758], [0.523, 8.232, 18.631]]}, "notes_on_the_results": {"known_limit": "Where our DFT code holds a lanthanide's 4f shell in the core, it uses pslibrary's PAW files with an added f projector. That projector was set by agreement with VASP, so a repeat in VASP isn't wholly independent. "}, "run_times": ["melt and quench of 2 cells with the learned potential PET-MAD, 64 runs (161 atoms): 2,015 to 6,331 s each on 4 vCPUs (AMD EPYC, Intel Xeon).", "r²SCAN relaxation in our DFT code, 127 runs (161 atoms): 126 to 974 s each on 16 vCPUs (AMD EPYC, Intel Xeon).", "HSE06 single point in our DFT code, 4 runs (161 atoms): 677 to 1,255 s each on 16 vCPUs (AMD EPYC, Intel Xeon)."]}